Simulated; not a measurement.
{"formula": "Ca2PdGa6", "space_group": "P-3m1", "property": "orbital make-up of the electronic states", "method": {"name": "r²SCAN, with Löwdin's projections of the states", "program": "our DFT code", "known_error": "In our tests on 61 crystals, our DFT code and VASP agreed within 0.05 eV on a centre and 1 point on a share nine times in ten, but another choice of orbitals often changes a share by 10 to 60% of itself, and typically moves a centre by 0.1 eV, or by 0.3 for an early metal's d and 0.7 for a metal's p."}, "notes": ["Our DFT code projects the states on free atoms' orbitals, made orthogonal by Löwdin's method, and our own script averages over energy, so counts and shares are approximate.", "A shell's centre is the mean energy of the middle 80% of its filled states, over all its element's atoms, and its marks are the means around their 10% and 90% points. Its count includes its share of the bonds, so a formally empty shell has one too.", "Energies are from the Fermi level, and states are counted down to −12 eV, or −17 for Ga 4s and Ga 4p. A shell may have gaps between its marks, so its centre is a mean and needn't be a level. Weight in a distant band can pull a mark far out, and the centre too.", "Densities of states are of both spins, and are converged to about 5%, except beside narrow peaks and in dips. Those at the Fermi level are averaged over about 0.1 eV, so beside a steep edge they take in its tail.", "The rest of the states lies in shells that aren't named, such as most elements' outer s, or in no orbital, as between the atoms. Most metals' empty p shells aren't projected on, so their neighbours' counts and shares take in part of that weight.", "The empty d shell of Ca is projected on for the shares, and not for the counts.", "The d shell of Ca is wide enough to take in part of the neighbours' states, so its weight at the Fermi level can be too high."], "values": {"filled_shells": {"Pd 4d": {"electrons_per_atom": 9.3, "centre_eV": -3.52, "lower_mark_eV": -4.9, "upper_mark_eV": -2.2}, "Ga 4s": {"electrons_per_atom": 1.2, "centre_eV": -6.18, "lower_mark_eV": -9.8, "upper_mark_eV": -1.8}, "Ga 4p": {"electrons_per_atom": 2.3, "centre_eV": -3.27, "lower_mark_eV": -8.0, "upper_mark_eV": -0.6}}, "states_at_the_fermi_level_per_eV_per_atom": 0.4, "mean_states_per_eV_per_atom_in_ranges_from_the_fermi_level": {"−1.5 to 0 eV": 0.41, "−0.3 to 0 eV": 0.42, "0 to 0.3 eV": 0.4, "0 to 1.5 eV": 0.34}, "shares_at_the_fermi_level_percent": {"Ga 4p": 55, "Ca 3d": 20, "Ga 4s": 13, "Pd 4d": 8, "the rest": 4}, "states_at_the_fermi_level_per_eV_per_atom_of_its_element": {"Ca 3d": 0.37, "Pd 4d": 0.29, "Ga 4s": 0.076, "Ga 4p": 0.33}}, "structure": {"cell": {"a": 5.748, "c": 5.977}, "sites": [["Ca", "2d", "1/3", "2/3", 0.1317], ["Pd", "1a", 0, 0, 0], ["Ga", "6i", 0.1727, 0.8273, 0.6696]], "relaxed_in": "r²SCAN", "starting_structure": "a calculated one from the Alexandria database"}, "ground_state": {"method": "r²SCAN", "program": "our DFT code", "energy_above_hull_meV_per_atom": 66, "magnetic_order": "none"}, "notes_on_the_results": {"notes": ["Within 1.5 eV of the Fermi level the density of states, per eV and atom and averaged over about 0.1 eV, is highest (0.46) at −1.30 eV. Within 1.5 eV of the Fermi level it is lowest (0.25) at +1.15 eV."]}, "run_times": {"this_property": ["Our DFT code, r²SCAN single point with density of states, 2 runs (9 atoms, 294 k-points, 1,859-point k-mesh for the density of states): 15 s each on 16 vCPUs (AMD EPYC).", "Of these, the runs added for the analysis of the shells (methods run: r²SCAN) used 4.0 vCPU-minutes.", "Of these, the runs added for the analysis of the Fermi level (methods run: r²SCAN) used 4.0 vCPU-minutes.", "A calculation may also rest on runs that weren't added for it."]}}